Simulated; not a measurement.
{"formula": "Na5GeP3", "space_group": "P2_1/c", "property": "phonon spectrum", "method": {"name": "harmonic phonons by finite displacements in r²SCAN", "program": "The DFT code for the forces and phonopy 4.13 for the interpolation, with our own scripts for the force constants and sums", "known_error": "In our tests of r²SCAN on insulators without moments, the highest optical frequency at Γ, without any longitudinal shift, was typically 1.3% from the measured one (91 crystals) and the entropy at 298 K 1.2% (62), with nine in ten within about 6 and 4%, but one soft polar mode was 30% too low."}, "notes": ["The force constants are from frozen waves at 8 distinct wavevectors, on a superlattice that is at least 14 Å across.", "The LO–TO splitting is from Born charges and ε∞ found by perturbation theory with r²SCAN.", "The optical frequencies at Γ are without the shift of the longitudinal modes.", "The sums over the modes are given whether or not the crystal survives to each temperature, and leave out anharmonicity and thermal expansion.", "An instability between the calculated wavevectors could be missed, as could a weak one to a uniform strain.", "The Debye temperature is that of a Debye spectrum with the same mean frequency, and can lie far from the usual one, which rests on the sound waves.", "The dispersion's lines are in the reciprocal axes of the conventional cell, and run from Γ up to the wave that doubles the primitive cell. A point with * is interpolated, which is least sure for the lowest branches, and can make a real mode imaginary. At ζ = 0 the longitudinal modes have their shift for that direction. Only the lowest and the highest modes are listed, and … stands for the rest.", "Wavevectors q are in the reciprocal axes of the conventional cell.", "The remaining notes are on the crystal's structure and ground state.", "The gap in r²SCAN is typically 20 to 30% too narrow, by our tests."], "caution": "The crystal's structure or ground state is in some doubt; see the notes after the results.", "values": {"has_imaginary_modes": false, "highest_frequency_cm-1": 362, "optical_frequencies_at_gamma_cm-1": [51, 55, 65, 70, 75, 77, 79, 82, 86, 87, 91, 92, 97, 102, 103, 104, 104, 104, 110, 115, 116, 117, 118, 122, 122, 126, 127, 130, 132, 133, 134, 134, 136, 139, 139, 141, 142, 145, 145, 146, 149, 150, 153, 153, 158, 159, 162, 162, 164, 164, 166, 166, 171, 171, 174, 174, 175, 177, 182, 182, 186, 189, 190, 190, 192, 195, 195, 198, 204, 208, 208, 208, 209, 214, 214, 216, 222, 226, 227, 231, 232, 234, 235, 235, 240, 240, 241, 244, 246, 273, 277, 279, 285, 307, 311, 313, 314, 315, 319, 323, 326, 333, 334, 335, 343], "highest_longitudinal_frequency_at_gamma_cm-1": 362, "frequencies_at_zone_boundary_cm-1": {"q = (0, 0, 1/2)": [32, 32, 36, 36, 56, 56, 65, 65, 79, 79, 85, 85, 93, 93, 96, 96, 102, 102, 107, 107, 110, 110, 115, 115, 117, 117, 122, 122, 127, 127, 130, 130, 131, 131, 134, 134, 141, 141, 143, 143, 146, 146, 148, 148, 155, 155, 158, 158, 163, 163, 164, 164, 165, 165, 167, 167, 169, 169, 175, 175, 178, 178, 184, 184, 186, 186, 193, 193, 195, 195, 199, 199, 206, 206, 211, 211, 216, 216, 222, 222, 226, 226, 233, 233, 235, 235, 239, 239, 240, 240, 249, 249, 276, 276, 285, 285, 312, 312, 314, 314, 316, 316, 329, 329, 335, 335, 344, 344], "q = (1/2, 0, 1/2)": [45, 45, 60, 60, 67, 67, 71, 71, 76, 76, 79, 79, 84, 84, 93, 93, 96, 96, 107, 107, 113, 113, 115, 115, 118, 118, 122, 122, 128, 128, 132, 132, 134, 134, 136, 136, 138, 138, 144, 144, 148, 148, 149, 149, 154, 154, 156, 156, 158, 158, 164, 164, 167, 167, 168, 168, 171, 171, 174, 174, 177, 177, 180, 180, 188, 188, 190, 190, 191, 191, 200, 200, 207, 207, 208, 208, 218, 218, 221, 221, 224, 224, 229, 229, 235, 235, 238, 238, 242, 242, 253, 253, 273, 273, 279, 279, 313, 313, 313, 313, 318, 318, 327, 327, 339, 339, 353, 353], "q = (0, 1/2, 1/2)": [46, 46, 56, 56, 68, 68, 69, 69, 81, 81, 87, 87, 90, 90, 96, 96, 97, 97, 99, 99, 105, 105, 109, 109, 114, 114, 120, 120, 121, 121, 128, 128, 128, 128, 133, 133, 137, 137, 140, 140, 142, 142, 149, 149, 152, 152, 157, 157, 160, 160, 160, 160, 162, 162, 166, 166, 173, 173, 175, 175, 181, 181, 184, 184, 191, 191, 192, 192, 198, 198, 199, 199, 209, 209, 216, 216, 218, 218, 223, 223, 230, 230, 231, 231, 236, 236, 236, 236, 247, 247, 248, 248, 271, 271, 299, 299, 313, 313, 313, 313, 319, 319, 323, 323, 335, 335, 336, 336], "q = (1/2, 0, 0)": [46, 48, 58, 60, 61, 67, 68, 71, 72, 81, 83, 83, 88, 93, 93, 96, 98, 98, 101, 102, 105, 109, 115, 115, 119, 121, 125, 125, 126, 127, 132, 133, 135, 136, 136, 138, 139, 141, 141, 141, 146, 147, 147, 151, 152, 157, 158, 159, 160, 160, 162, 163, 164, 167, 167, 168, 168, 170, 173, 174, 177, 177, 177, 180, 188, 189, 189, 190, 195, 197, 198, 199, 203, 206, 206, 214, 215, 219, 221, 222, 224, 228, 230, 231, 232, 234, 234, 238, 242, 247, 251, 252, 273, 276, 276, 282, 311, 311, 314, 315, 316, 318, 324, 335, 335, 344, 344, 356], "q = (0, 1/2, 0)": [48, 48, 58, 58, 65, 65, 70, 70, 77, 77, 83, 83, 91, 91, 95, 95, 99, 99, 102, 102, 104, 104, 110, 110, 117, 117, 118, 118, 120, 120, 124, 124, 127, 127, 130, 130, 136, 136, 140, 140, 144, 144, 152, 152, 155, 155, 155, 155, 158, 158, 162, 162, 165, 165, 168, 168, 172, 172, 175, 175, 179, 179, 186, 186, 189, 189, 193, 193, 198, 198, 200, 200, 209, 209, 215, 215, 219, 219, 222, 222, 227, 227, 230, 230, 235, 235, 239, 239, 245, 245, 250, 250, 270, 270, 300, 300, 312, 312, 314, 314, 321, 321, 324, 324, 330, 330, 337, 337], "q = (1/2, 1/2, 1/2)": [54, 54, 63, 63, 64, 64, 81, 81, 83, 83, 89, 89, 90, 90, 94, 94, 94, 94, 100, 100, 101, 101, 108, 108, 112, 112, 118, 118, 121, 121, 128, 128, 130, 130, 135, 135, 138, 138, 146, 146, 149, 149, 151, 151, 152, 152, 155, 155, 158, 158, 161, 161, 164, 164, 167, 167, 173, 173, 175, 175, 181, 181, 183, 183, 189, 189, 193, 193, 193, 193, 197, 197, 208, 208, 213, 213, 216, 216, 222, 222, 227, 227, 232, 232, 235, 235, 237, 237, 242, 242, 252, 252, 270, 270, 291, 291, 313, 313, 314, 314, 315, 315, 334, 334, 335, 335, 342, 342], "q = (1/2, 1/2, 0)": [54, 54, 66, 66, 68, 68, 77, 77, 81, 81, 85, 85, 89, 89, 93, 93, 101, 101, 104, 104, 105, 105, 108, 108, 112, 112, 115, 115, 119, 119, 126, 126, 131, 131, 136, 136, 142, 142, 144, 144, 148, 148, 148, 148, 153, 153, 154, 154, 161, 161, 163, 163, 165, 165, 168, 168, 171, 171, 173, 173, 178, 178, 182, 182, 185, 185, 189, 189, 196, 196, 197, 197, 206, 206, 213, 213, 219, 219, 223, 223, 227, 227, 232, 232, 234, 234, 240, 240, 241, 241, 252, 252, 270, 270, 291, 291, 311, 311, 314, 314, 316, 316, 331, 331, 338, 338, 342, 342]}, "dispersion_cm-1": {"(ζ, 0, 0)": {"ζ = 0": [0, 0, 0, 51, 59, 65, 69, 77, 77, 79, 82, 86, 88, 91, 92, 97, 102, "…", 333, 334, 335, 343, 362], "ζ = 1/4*": [27, 35, 44, 53, 59, 60, 68, 75, 77, 80, 82, 85, 87, 89, 92, "…", 328, 335, 338, 344, 360], "ζ = 1/2": [46, 48, 58, 60, 61, 67, 68, 71, 72, 81, 83, 83, 88, 93, 93, "…", 335, 335, 344, 344, 356]}, "(0, ζ, 0)": {"ζ = 0": [0, 0, 0, 51, 55, 65, 69, 75, 77, 82, 86, 87, 91, 91, 92, 97, 103, "…", 326, 333, 334, 338, 343], "ζ = 1/4*": [30, 35, 45, 52, 54, 67, 74, 77, 78, 80, 82, 86, 88, 90, 93, "…", 327, 331, 332, 337, 340], "ζ = 1/2": [48, 48, 58, 58, 65, 65, 70, 70, 77, 77, 83, 83, 91, 91, 95, 95, 99, 99, 102, 102, 104, 104, 110, 110, 117, 117, 118, 118, 120, 120, "…", 314, 314, 321, 321, 324, 324, 330, 330, 337, 337]}, "(0, 0, ζ)": {"ζ = 0": [0, 0, 0, 51, 58, 65, 69, 75, 77, 79, 82, 86, 91, 92, 95, 97, 102, "…", 333, 334, 335, 343, 345], "ζ = 1/4*": [17, 18, 30, 45, 52, 62, 65, 75, 77, 81, 82, 84, 92, 94, 94, "…", 332, 334, 336, 343, 345], "ζ = 1/2": [32, 32, 36, 36, 56, 56, 65, 65, 79, 79, 85, 85, 93, 93, 96, 96, 102, 102, 107, 107, 110, 110, 115, 115, 117, 117, 122, 122, 127, 127, "…", 314, 314, 316, 316, 329, 329, 335, 335, 345, 345]}}, "density_of_states": {"bin_width_cm-1": 20, "percent_of_modes": [0, 1, 3, 5, 7, 9, 10, 11, 11, 9, 7, 9, 4, 2, 2, 5, 4, 1, 0]}, "mean_frequency_cm-1": 177, "mean_frequency_by_element_cm-1": {"Na": 152, "Ge": 178, "P": 219}, "debye_temperature_of_the_mean_frequency_K": 340, "widest_gap_cm-1": 9, "branch_groups": [{"branches": 92, "range_cm-1": [0, 259], "kinetic_energy_percent": {"Na": 64, "P": 26}}, {"branches": 16, "range_cm-1": [268, 362], "kinetic_energy_percent": {"P": 76, "Ge": 20}}], "zero_point_energy_meV_per_atom": 33.0, "vibrational_free_energy_meV_per_atom": {"50 K": 33, "100 K": 29, "200 K": 11, "298 K": -17, "600 K": -147, "1000 K": -379}, "vibrational_entropy_J_per_K_mol_atoms": {"50 K": 3.0, "100 K": 10.4, "200 K": 23.3, "298 K": 32.3, "600 K": 49.1, "1000 K": 61.7}, "isochoric_heat_capacity_J_per_K_mol_atoms": {"50 K": 6.5, "100 K": 15.1, "200 K": 21.5, "298 K": 23.3, "600 K": 24.5, "1000 K": 24.8}, "isochoric_specific_heat_at_298_K_J_per_g_K": 0.746, "mean_on_site_force_constant_N_per_m": {"Na": 35, "Ge": 174, "P": 101}, "rms_displacement_along_one_axis_at_298_K_Å": {"Na": 0.156, "Ge": 0.098, "P": 0.111}, "rms_displacement_along_one_axis_at_0_K_Å": {"Na": 0.075, "Ge": 0.043, "P": 0.056}, "rms_displacement_by_axis_at_298_K_Å": {"Na": {"a": 0.149, "b": 0.157, "c": 0.153}, "Ge": {"a": 0.096, "b": 0.099, "c": 0.095}, "P": {"a": 0.11, "b": 0.112, "c": 0.109}}}, "structure": {"cell": {"a": 8.023, "b": 7.326, "c": 15.357, "beta": 121.38}, "sites": [["Na", "4e", 0.0607, 0.0053, 0.2418], ["Na", "4e", 0.2519, 0.5323, 0.584], ["Na", "4e", 0.3338, 0.6498, 0.2583], ["Na", "4e", 0.3408, 0.1636, 0.9191], ["Na", "4e", 0.413, 0.0164, 0.5877], ["Ge", "4e", 0.0141, 0.1427, 0.5865], ["P", "4e", 0.0206, 0.1868, 0.4336], ["P", "4e", 0.2632, 0.7376, 0.4191], ["P", "4e", 0.3112, 0.2358, 0.7272]], "relaxed_in": "r²SCAN", "starting_structure": "a calculated one from the Materials Project"}, "ground_state": {"method": "r²SCAN", "program": "dft", "energy_above_hull_meV_per_atom": 0, "magnetic_order": "none"}, "notes_on_the_results": {"notes": ["The zone's boundary is listed only where a wave doubles the cell. The softest mode there has 45% of its kinetic energy on Na, 30% on P and 24% on Ge, and moves the atoms mostly along a. Na moves furthest.", "The remaining notes are on the crystal's structure and ground state.", "Learned potentials relaxed some other structures of this formula and put them higher, and DFT didn't calculate them, so one may still be lower."]}, "run_times": {"this_property": ["r²SCAN single point, 246 runs: from 19 s (36 atoms, 32 k-points) to 2.9 min (72 atoms, 16 k-points) on 16 vCPUs, summing to 3.9 h.", "r²SCAN DFPT permittivity and Born charges with their ground state (36 atoms, 36 k-points, further k-points of its own for the field's response): 4.2 min on 16 vCPUs (Intel Xeon).", "phonopy, phonon spectrum and thermal properties from given force constants (36 atoms): 11 s on 4 vCPUs (AMD EPYC).", "phonopy, phonon density of states from given force constants (36 atoms): 4 s on 4 vCPUs (AMD EPYC).", "phonopy, phonon dispersion from given force constants (36 atoms): 4 s on 4 vCPUs (AMD EPYC).", "Together these used 64 vCPU-hours."]}}